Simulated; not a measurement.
{"formula": "Ca2MnRh4As3", "space_group": "P-4m2", "property": "relaxed structure and formation energy", "method": {"name": "r²SCAN", "program": "dft", "known_error": "On magnetic metals in our tests, it missed measured formation enthalpies by 0.08 eV per atom and volumes by 2% on average. Its competing phases and elements may have used any of our builds. Put on one zero, their energies agreed within 0.13 meV per atom in nine of ten, but about one magnetic run in fifty ended in another state."}, "notes": ["A learned potential took the relaxation's first steps, and DFT finished it. No distortion of lower symmetry was looked for, except any that an order of spins or orbitals brings, so the crystal may be unstable against one.", "The hull is built from a list of measured and predicted phases of these elements, in the same method. Most of those were relaxed by a learned potential and then loosely by DFT, which in a few left the potential's cell as it was.", "In our tests the cohesive energies of 22 transition metals missed by 0.4 eV per atom on average, and a compound carries its elements' errors in proportion.", "The states at the Fermi level are averaged over about 0.1 eV.", "A label such as Rh1 counts that element's sites, in the structure's order.", "Our list of phases has no other structure of this formula, so none was compared.", "r²SCAN can give a metal moments that are too large, or that the real one lacks, and can choose the wrong order."], "structure": {"cell": {"a": 4.133, "c": 10.304}, "sites": [["Ca", "2g", 0, 0.5, 0.2504], ["Mn", "1a", 0, 0, 0], ["Rh", "1c", 0.5, 0.5, 0.5], ["Rh", "1d", 0, 0, 0.5], ["Rh", "2g", 0, 0.5, 0.8669], ["As", "1b", 0.5, 0.5, 0], ["As", "2g", 0, 0.5, 0.6353]], "relaxed_in": "r²SCAN", "before_relaxation": {"source": "a calculated one from the Alexandria database", "space_group": "P-4m2", "cell": {"a": 4.117, "c": 10.609}, "sites": [["Ca", "2g", 0, 0.5, 0.2499], ["Mn", "1a", 0, 0, 0], ["Rh", "1c", 0.5, 0.5, 0.5], ["Rh", "1d", 0, 0, 0.5], ["Rh", "2g", 0, 0.5, 0.8621], ["As", "1b", 0.5, 0.5, 0], ["As", "2g", 0, 0.5, 0.6344]]}}, "values": {"formation_energy_eV_per_atom": -0.836, "energy_above_hull_meV_per_atom": 24, "cohesive_energy_eV_per_atom": 4.61, "band_gap_eV": 0.0, "states_at_fermi_level_per_eV_per_atom": 0.44, "unenhanced_sommerfeld_coefficient_mJ_per_K2_per_mol_of_atoms": 1.04, "density_g_per_cm3": 7.28, "volume_Å3_per_atom": 17.6, "magnetic_order": "antiferromagnetic", "kind_of_order_is_decided_in_this_method": true, "net_moment_μB_per_formula_unit": 0.0, "dimensions_of_bonding": 3, "is_polar": false, "nearest_neighbours_Å": {"Rh–As": 2.39, "Mn–Rh": 2.48, "Ca–As": 3.15}, "neighbours": {"Ca": "6 As (4 at 3.15 and 2 at 3.31 Å), 8 Rh (4 at 3.16 and 4 at 3.30 Å) and 2 Mn at 3.31 Å [CaAs₆ trigonal prism; 1 more As at 3.97 Å]", "Mn": "4 Rh at 2.48 Å and 4 As at 2.92 Å", "Rh1 and Rh2": "4 As at 2.49 Å and 4 Rh at 2.92 Å [RhAs₄ tetrahedron]", "Rh3": "3 As (1 at 2.39 and 2 at 2.48 Å) and 2 Mn at 2.48 Å [RhAs₃, flat, with angles of 113 and 124°]", "As1": "4 Rh at 2.48 Å, 4 Mn at 2.92 Å and 4 Ca at 3.31 Å", "As2": "5 Rh (1 at 2.39 and 4 at 2.49 Å) and 4 Ca at 3.15 Å"}, "lowest_mixture_of_other_formulas": [{"formula": "Ca5Rh19As12", "space_group": "P-62m", "share_of_atoms": 0.554, "formation_energy_eV_per_atom": -0.804, "structure_is_by_analogy": true}, {"formula": "Ca14MnAs11", "space_group": "Iba2", "share_of_atoms": 0.222, "formation_energy_eV_per_atom": -1.348, "structure_is_from": "the Materials Project"}, {"formula": "Mn5Rh6As", "space_group": "Immm", "share_of_atoms": 0.215, "formation_energy_eV_per_atom": -0.487, "structure_is_by_analogy": true}, {"formula": "Ca2MnAs2", "space_group": "Ibam", "share_of_atoms": 0.009, "formation_energy_eV_per_atom": -1.173, "structure_is_from": "our own calculations"}], "energy_above_that_mixture_meV_per_atom": 24}, "notes_on_the_results": {"notes": ["Through its 6 As, Ca shares faces with 2 Ca, edges with 2 Ca, 2 Mn and 9 Rh, and corners with 8 Ca (Ca–As–Ca 128 to 136°), 4 Mn and 10 Rh. Through its 4 As, Mn shares edges with 4 Ca, 4 Mn and 4 Rh, and corners with 8 Ca, 4 Mn (Mn–As–Mn 180°) and 8 Rh. Through their 4 As, Rh1 and Rh2 each share edges with 4 Ca and 4 Rh, and corners with 8 Ca and 8 Rh (Rh–As–Rh 112 to 124°). Through its 3 As, Rh3 shares edges with 5 Ca and 2 Mn, and corners with 2 Ca, 4 Mn and 10 Rh (Rh–As–Rh 108 to 124°).", "The formation energy is relative to fcc Ca, antiferromagnetic δ-Mn (lower in r²SCAN than its usual form), fcc Rh and black As (not its usual form)."]}, "run_times": {"relaxation_and_ground_state": ["The learned potential PET-OMat, first guess at the structure, which DFT may not use (10 atoms): 8 s on 4 vCPUs (AMD EPYC).", "r²SCAN single point, 7 runs (spin-polarised): from 14 s (10 atoms, 200 k-points, light settings) to 60 s (20 atoms, 98 k-points, light settings) on 4 vCPUs (AMD EPYC), summing to 3.1 min.", "r²SCAN single point, 6 runs (spin-polarised): from 22 s (20 atoms, 100 k-points, light settings) to 44 s (20 atoms, 243 k-points) on 16 vCPUs (AMD EPYC), summing to 3.1 min.", "r²SCAN relaxation, 2 runs (spin-polarised): 19 s (10 atoms, 256 k-points, 5 steps) and 48 s (20 atoms, 147 k-points, 6 steps) on 16 vCPUs (AMD EPYC).", "r²SCAN single point with band energies (20 atoms, 243 k-points, bands at 65 k-points, spin-polarised): 75 s on 16 vCPUs (AMD EPYC).", "Together these used 1.7 vCPU-hours."]}}